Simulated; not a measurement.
{"material": "amorphous Si₈₈Zr₁₂ oxynitride with 80% N", "family": "silicate glasses and oxynitrides", "design": {"base": "Si", "second": "Zr", "second_percent": 12, "third": null, "third_percent": 0, "fourth": null, "fourth_percent": 0, "nitrogen": 80}, "nominal_atomic_percent": {"N": 47.06, "O": 11.76, "Si": 36.24, "Zr": 4.94}, "method": "The learned potential PET-MAD-S 1.6 cooled 6 melts of about 102 atoms (starting temperature 3700 to 4200 K) at 82 to 93 K/ps, with its pressure corrected to DFT's, to 45% of their starting temperature, and then to 300 K in a few ps. r²SCAN+rVV10 then relaxed each glass's atoms and volume at 0 K. Springs kept the hot anions from pairing. So fast a quench leaves more disorder than a real glass has, and the composition may really crystallise or unmix. VASP then calculated the cells in r²SCAN+rVV10 at one k-point, without spin. A cell counts as relaxed if no force is over 0.15 eV/Å. A learned potential proposes how the ions follow a strain or a field, and directions in which it slides are pinned. That can leave one cell's modulus a fifth too high. The moduli are Voigt's averages, an upper bound. Neighbours are counted within 1.32 times the cation's usual distance to its three nearest anions, and their means are over the cations. The mean bond length averages each kind of bond's median. The formation energy is from the elements' crystals and molecules, whose runs had their own cutoff and k-meshes, with no correction. The electrons' responses are plain r²SCAN's. The spectrum is of independent electrons on a finer mesh, with the empty bands raised by HSE06's shift. Tauc's line is fitted where α is 30,000 to 200,000 per cm, and no gap is given where it ends well below the cells' lowest transitions. The index is at 633 nm, from ε∞ in a finite field, with that spectrum's dispersion.", "check_against_measurements": {"summary": "Against measurements on dense films and bulk glasses of oxides and oxynitrides, this method's mean error, and its root-mean-square error in a change, were: density 1% low and 5% (45 cases); Young's modulus 18% low and 21% (29 cases); index 1% high and 3% (34 cases); dielectric constant κ 3% low and 37% (76 cases); Tauc gap 13% low and 23% (31 cases, and 1 with no value). Over amorphous materials of all sorts, they were 1% high and 2% for 50 bond lengths, and 1% high and 13% for 53 coordination numbers. No formation energy or thermal conductivity was compared.", "properties": {"density": {"bar": "met", "least_change_taken_as_resolved": "12%"}, "Young's modulus": {"bar": "missed, with an error in a change of 21% (23% among films), against a bar of 11% and 64% for predicting no change", "least_change_taken_as_resolved": "26%"}, "refractive index": {"bar": "missed, with an error in a change of 4.1% among films, against a bar of 3.5% and 19% for predicting no change", "least_change_taken_as_resolved": "7%"}, "dielectric constant κ": {"bar": "missed, with an error in a change of 37% (45% among films), against a bar of 15% and 90% for predicting no change", "least_change_taken_as_resolved": "45%"}, "Tauc gap": {"bar": "missed, with an error in a change of 23%, against a bar of 9% and 39% for predicting no change", "least_change_taken_as_resolved": "26%"}, "mean bond length": {"bar": "missed, with an error in a change of 2.7% among films, against a bar of 2% and 22% for predicting no change", "least_change_taken_as_resolved": "4%"}, "mean coordination number": {"bar": "missed, with an error in a change of 13% (15% among films), against a bar of 10% and 69% for predicting no change", "least_change_taken_as_resolved": "17%"}}}, "density_g_per_cm3": {"mean": 3.309, "standard_error": 0.023, "cells": 6}, "youngs_modulus_gpa": {"mean": 205.599, "standard_error": 8.117, "cells": 6}, "refractive_index": {"mean": 2.043, "standard_error": 0.005, "cells": 4}, "static_dielectric_constant": {"mean": 9.3, "standard_error": 0.119, "cells": 4}, "tauc_gap_ev": {"mean": 3.868, "standard_error": 0.096, "cells": 4}, "mean_coordination": {"mean": 4.238, "standard_error": 0.025, "cells": 6}, "mean_bond_length_angstrom": {"mean": 1.799, "standard_error": 0.006, "cells": 6}, "formation_energy_ev_per_atom": {"mean": -1.47, "standard_error": 0.013, "cells": 6}, "reuss_lower_bound_on_youngs_modulus_gpa": 198.635, "neighbours": {"N": {"Si": {"number": 2.663, "median_distance_angstrom": 1.735}, "Zr": {"number": 0.465, "median_distance_angstrom": 2.191}}, "O": {"Si": {"number": 1.764, "median_distance_angstrom": 1.655}, "Zr": {"number": 0.556, "median_distance_angstrom": 2.158}}, "Si": {"N": {"number": 3.455, "median_distance_angstrom": 1.735}, "O": {"number": 0.572, "median_distance_angstrom": 1.655}}, "Zr": {"N": {"number": 4.467, "median_distance_angstrom": 2.191}, "O": {"number": 1.333, "median_distance_angstrom": 2.158}}}, "spectrum": {"note": "Near and below the gap it includes the defect states that so fast a quench leaves.", "photon_energy_ev": [2.9, 3.4, 3.9, 4.4, 4.9, 5.4, 5.9, 6.4, 6.9], "epsilon_2": [0.0, 0.014, 0.081, 0.204, 0.669, 1.165, 1.708, 2.233, 2.476]}, "notes_on_the_results": {"remarks": ["HSE06's highest filled and lowest empty levels at Γ, which may be a defect's, lie 3.53, 2.53, 4.30, 3.73 eV apart in the cells. It puts the six levels on each side of the gap 0.96 eV further apart, on average, than r²SCAN does.", "Tauc's line is fitted to the cells' mean r²SCAN spectrum of independent electrons, raised by that much, where α is 30,000 to 200,000 cm⁻¹. α first reaches 10,000 cm⁻¹ at 4.10 eV and 100,000 cm⁻¹ at 5.20 eV.", "The cells' own indices are 2.049, 2.053, 2.031, 2.038, and those cells' mean density is 3.278 g/cm³."]}, "run_times": ["melt and quench on the learned potential PET-MAD-S 1.6 (with VASP's single points, to correct its pressure), 6 runs (102 atoms): 6,476 to 6,923 s each on 4 vCPUs (AMD EPYC).", "r²SCAN+rVV10 relaxation in VASP, 6 runs (102 atoms): 184 to 371 s each on 16 vCPUs (AMD EPYC, Intel Xeon).", "r²SCAN response to a field in VASP, 4 runs (102 atoms): 1,332 to 1,871 s each on 16 vCPUs (AMD EPYC, Intel Xeon).", "r²SCAN+rVV10 force constants in VASP, 4 runs (102 atoms): 438 to 684 s each on 16 vCPUs (AMD EPYC, Intel Xeon).", "r²SCAN+rVV10 elastic constants in VASP, 6 runs (102 atoms): 799 to 942 s each on 16 vCPUs (AMD EPYC).", "HSE06 levels in VASP, 4 runs (102 atoms): 92 to 187 s each on 16 vCPUs (AMD EPYC, Intel Xeon).", "r²SCAN optical spectrum in VASP, 4 runs (102 atoms): 299 to 755 s each on 16 vCPUs (AMD EPYC)."]}